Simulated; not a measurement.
{"what": "the Si 2p and O 1s XPS lines at a defect", "defect": "a dangling bond on Si, backed by two O and one Si", "place": "0.9 Å into the amorphous SiO₂ from interface 1, Si(001) under SiO₂", "stack": "SiO₂ on Si(001) (model 2)", "series": ["XPS lines: the dangling bonds of one stack, in a stack of SiO₂ on Si(001) (model 2)"], "model": "The clean cell has 257 atoms and is 12.2 × 12.2 Å in the plane. It repeats 18 Å of Si and 12 Å of amorphous SiO₂, with no vacuum. In the plane the Si has r²SCAN's lattice constant (a = 5.444 Å). The film is one small, fully bonded network of about 2.2 g/cm³, which stands in for the glass. The channel's atoms with one, two and three bonds to O number 5, 4 and 3 at interface 1, and 3, 4 and 5 at interface 2. The cell is one of 48 networks that were annealed by switching bonds under a model of springs, with six H atoms on chosen sorts of site. The learned potential PET-MAD relaxed the lowest, and r²SCAN chose among eight for a low energy, a clean gap, a small field in the channel and a usual density. The cell was aged until 47 anneals and pushes with PET-MAD proposed nothing that r²SCAN put 0.01 eV lower. r²SCAN then relaxed its atoms and its period. A real interface has many local structures, and this is only one.", "method": "XPS binding energies by ΔSCF in VASP 6.6.1, with plane waves to 420 eV and PAW potentials, in the screened hybrid HSE06, the meta-GGA r²SCAN and the GGA PBEsol, each self-consistent. A binding energy is the total energy with one core electron taken from one atom, less the ground state's, with the atoms held. The valence electrons relax about the hole. The hole is spherical and has no spin, and the other core electrons are frozen, so there are no multiplets, spin–orbit splittings, satellites or widths. The structures were relaxed beforehand in our DFT code's HSE06. The runs have the one k-point (¼, ¼, ¼). The electron leaves the cell, and the hole's periodic images are removed by this study's own solution of Komsa and Pasquarello's model, with the layers' calculated optical permittivities. That leaves a lone hole at its nearest interface, with the thick layer on each side going on for ever, and with any layer of under 8.5 Å between them as it is. No layer has free carriers. The defect has the lowest form that a search found near its site, from starts that were built by rule or proposed by learned potentials. It's named as it was built, and its bonds show what it became. Only a few of the added and near atoms have a hole. Most near ones were picked for a bond to an added atom or for the largest change of their potential in our DFT code, so they aren't typical. Each charge has the spin that a search for lower electronic states found in our DFT code, and keeps it with the hole. Of the charges that stayed at the defect, those given are up to three that HSE06 has lowest as the Fermi level crosses the gap of Si, with the one at its top, and the neutral one of a bare O vacancy. None under −4 was tried, and those over +4 only for some impurities and added protons. The defect's own images are removed by that model too, with static permittivities, and its cell is lined up with the clean stack at the far atoms. The PAW files are H, O and Si_GW. VASP's warning from BRMIX comes once, as a charged cell's run starts from neutral atoms' densities, and is harmless there. Where mixing didn't settle, a run went on by direct minimisation, and any error from FEXCP is that first try's.", "known_errors": "Against measurements, this study's HSE06 values (r²SCAN's at metals) were off on average by 0.32 eV (28.4%) in 55 shifts of atoms at interfaces or defects (with the right sign in 50 of the 51 of 0.3 eV or more), 0.33 eV (12.1%) in 16 shifts between layers (with the right sign in 16 of the 16 of 0.3 eV or more) and 0.42 eV (42% of a typical shift of 1 eV) in 38 lines counted from another element's or from a metal's Fermi level. Our marks are 25% with nine right signs in ten for each of the first two groups, and 0.5 eV for the third. By those, the first misses. Without GeO₂'s values, whose miss led us to change Ge's PAW file, the first group was 0.29 eV (26.6%) off, and the first misses. 49 more measured values have no calculated one. A measured peak's assignment to a bonding is itself often inferred, and some were measured on another shell, as Ga's and Ge's 3d. Of the shifts in the first two groups, Si's 36 were 0.20 eV (10.8%) off; O's 12 were 0.50 eV (32.1%) off. As a test of the frozen core, HSE06's shifts between gas molecules were set against all-electron ΔSCF in PySCF: Si 2p was, on average over 5 shifts, 0.26 eV (12%) too large; O 1s was, on average over 15 shifts, 0.02 eV (1%) off. In r²SCAN, a cell of twice the area moved six shifts in three clean stacks by up to 0.04 eV (4% of a shift of 1 eV), and a 4 × 4 mesh of k-points by up to 0.01. A shift between two layers includes this model's interface dipole. Its error can only be judged from the band offsets, which have the functional's own error too. In our DFT code's HSE06 its barrier for holes from Si into amorphous SiO₂, as a mean over its interfaces, is 0.73 eV (16%) under the median of 4 laboratories' measurements. Over this study's defects the size checks average 0.02, 0.03 and 0.07 eV at charges 0, ±1 and ±2 (about 9, 3 and 6% of the initial-state changes), though far-reaching forms have none. At ±3 and ±4, where few have one, the correction for the defect's images averages 0.4 eV (25%). No higher charge has one, so those are the least sure. ", "notes": ["With the defect in charge +1, the defect has rebonded, and left the site at which it was built.", "No value is given where it wasn't run, as r²SCAN's hole had drawn electrons into an empty level. That is so in HSE06 for Si120 in charge +1.", "No value is given where the hole pulls an empty level under the filled ones, and draws electrons into it, which sudden photoemission need not do. That is so in r²SCAN and PBEsol for Si120 in charge +1."], "conventions": "A shift is positive where the binding energy is higher, and counts from a layer's mean line in the clean stack: Si 2p from that of the Si and O 1s from that of the amorphous SiO₂. A mean line is that of the layer's regular inner atoms, with their mean initial state and the mean screening of up to three of them. A shift's initial-state part is that of the core's Kohn–Sham level in the ground state, and its final-state part is the rest, which comes from how the hole is screened. Each binding energy is calculated as a difference from the same line in a gas, and put on an absolute scale by the measured Si 2p at 107.3 eV in SiH₄ (as given in Ozaki, arXiv:1607.05544, 2016) and O 1s at 539.9 eV in H₂O (as given in Huang, J. Chem. Theory Comput., 20, 7990, 2024). A shift uses no measured value. The valence edge of Si is its bulk's, at the layer's middle in the clean stack, in each functional's own bands, and a crystal's includes spin–orbit coupling. Its distance from this cell's last filled level is our DFT code's, with r²SCAN's for PBEsol. A measurement from the Fermi level is higher by that level's height over the edge. An IAO charge is an atom's charge in our DFT code's intrinsic atomic orbitals, in HSE06, without the hole. Atoms keep their numbers in the clean stack. A depth counts from the plane that divides two layers, which an interface's own atoms can lie on either side of. Both interfaces are Si(001) under SiO₂. Added atoms follow the last. A change is an atom's binding energy with the defect, less its own in the clean stack. Places in Å count from the defect's centre, with z across the layers. A size check is what a cell of twice the area, relaxed again, would add to a line's initial-state part, going by the potential at that atom in our DFT code's HSE06. The values don't include it.", "mean_lines_of_the_clean_stack": [{"line": "Si 2p", "layer": "Si", "inner_atoms": 90, "of_which_a_hole_counts_in_the_mean": 1, "shift_eV": "the zero", "Si 2p binding energy from the valence edge of Si, eV": {"HSE06": 99.14, "r²SCAN": 99.29, "PBEsol": 99.61}, "standard_deviation_of_their_initial_state_shifts_in_PBEsol_eV": 0.09, "slope_of_the_layer's_initial_state_shifts_along_z_in_PBEsol_eV_per_nm": -0.01, "part of the line that is screening by the other layers, in the continuum model, eV": 0.02}, {"line": "Si 2p", "layer": "amorphous SiO₂", "inner_atoms": 15, "of_which_a_hole_counts_in_the_mean": 3, "shift_eV": {"HSE06": 4.08, "r²SCAN": 4.19, "PBEsol": 3.8}, "Si 2p binding energy from the valence edge of Si, eV": {"HSE06": 103.22, "r²SCAN": 103.48, "PBEsol": 103.42}, "standard_deviation_of_their_initial_state_shifts_in_PBEsol_eV": 0.16, "slope_of_the_layer's_initial_state_shifts_along_z_in_PBEsol_eV_per_nm": 0.08, "part of the line that is screening by the other layers, in the continuum model, eV": -0.25}, {"line": "O 1s", "layer": "amorphous SiO₂", "inner_atoms": 32, "of_which_a_hole_counts_in_the_mean": 3, "shift_eV": "the zero", "O 1s binding energy from the valence edge of Si, eV": {"HSE06": 532.24, "r²SCAN": 532.57, "PBEsol": 532.74}, "standard_deviation_of_their_initial_state_shifts_in_PBEsol_eV": 0.11, "slope_of_the_layer's_initial_state_shifts_along_z_in_PBEsol_eV_per_nm": 0.08, "part of the line that is screening by the other layers, in the continuum model, eV": -0.23}], "the_same_atoms_in_the_clean_stack": [{"atom": "Si133", "place": "0.9 Å into the amorphous SiO₂ from interface 1", "bonds_angstrom": {"H134": 1.48, "O234": 1.637, "O215": 1.645, "Si126": 2.45}, "iao_charge": 1.17, "Si 2p shift, eV": {"HSE06": 2.35, "r²SCAN": 2.41, "PBEsol": 2.13}, "parts_of_PBEsol's_shift_eV": {"initial_state": 1.0}}, {"atom": "O256", "place": "2.0 Å into the Si from interface 1", "bonds_angstrom": {"Si120": 1.694, "Si115": 1.694}, "bond_angles_degrees": [139], "iao_charge": -0.87, "O 1s shift, eV": {"HSE06": -1.46, "r²SCAN": -1.48, "PBEsol": -1.48}, "parts_of_PBEsol's_shift_eV": {"initial_state": 0.27, "final_state": -1.75}}, {"atom": "Si120", "place": "2.6 Å into the Si from interface 1", "bonds_angstrom": {"O256": 1.694, "Si109": 2.358, "Si107": 2.373, "Si5": 2.438}, "iao_charge": 0.48, "Si 2p shift, eV": {"HSE06": 1.04, "r²SCAN": 1.03, "PBEsol": 0.9}, "parts_of_PBEsol's_shift_eV": {"initial_state": 0.67, "final_state": 0.23}}], "with_the_defect": [{"charge": "+1", "net_spin_moment_mu_B": 0, "Fermi levels at which our DFT code's HSE06 has it lowest of the charges that stayed at the defect, in eV over the valence edge of Si where that layer comes nearest, in a gap of 1.13 eV": [0.0], "place": "at interface 1", "new_bonds_angstrom": {"Si133–O256": 1.66}, "broken_bonds_angstrom": {"Si120–O256": 3.2}, "atoms_with_a_hole": [{"atom": "Si133", "which": "0.0 Å from the defect's centre", "place": "at interface 1", "bonds_angstrom": {"O234": 1.628, "O215": 1.642, "O256": 1.655, "Si126": 2.421}, "iao_charge": 1.48, "Si 2p shift, eV": {"HSE06": 3.38, "r²SCAN": 3.38, "PBEsol": 3.02}, "parts_of_PBEsol's_shift_eV": {"initial_state": 1.9, "final_state": 1.12}, "change_eV": {"HSE06": 1.03, "r²SCAN": 0.97, "PBEsol": 0.89}, "parts_of_PBEsol's_change_eV": {"initial_state": 0.9, "final_state": -0.01}, "size_check_eV": -0.02}, {"atom": "O256", "which": "1.7 Å from the defect's centre", "place": "1.3 Å into the Si from interface 1", "bonds_angstrom": {"Si133": 1.655, "Si115": 1.688}, "bond_angles_degrees": [137], "iao_charge": -0.89, "O 1s shift, eV": {"HSE06": -0.8, "r²SCAN": -0.92, "PBEsol": -0.97}, "parts_of_PBEsol's_shift_eV": {"initial_state": 0.62, "final_state": -1.59}, "change_eV": {"HSE06": 0.65, "r²SCAN": 0.56, "PBEsol": 0.51}, "parts_of_PBEsol's_change_eV": {"initial_state": 0.35, "final_state": 0.16}, "size_check_eV": -0.03}, {"atom": "Si120", "which": "3.9 Å from the defect's centre", "place": "2.9 Å into the Si from interface 1", "bonds_angstrom": {"Si109": 2.289, "Si107": 2.32, "Si5": 2.333}, "bond_angles_degrees": [105, 121, 125], "iao_charge": 0.16, "size_check_eV": 0.04}], "near_atoms_angstrom": {"Si133": [0.0, 0.0, 0.0], "O234": [-1.05, -0.5, 1.14], "O215": [1.52, -0.05, 0.62], "O256": [-0.06, -1.04, -1.29], "Si126": [-0.58, 2.18, -0.88], "Si115": [-1.23, -1.57, -2.39], "Si153": [2.84, 0.82, 1.01], "Si9": [-1.92, -1.35, 2.24], "O211": [2.42, 2.36, 0.88], "Si116": [-2.47, 1.84, -2.28], "Si120": [2.68, -0.44, -2.81], "Si168": [-3.32, -1.78, -1.33], "O179": [-2.38, -2.78, 1.65], "Si146": [-1.32, 3.76, 0.68], "O246": [-1.01, -1.73, 3.52], "O226": [4.03, 0.58, -0.05], "Si117": [1.15, 3.25, -2.22]}, "PBEsol's initial-state changes of the near atoms' lines, with no hole, eV": {"Si133 2p": 0.9, "O234 1s": 0.35, "O215 1s": 0.44, "O256 1s": 0.35, "Si126 2p": 0.26, "Si115 2p": 0.17, "Si153 2p": 0.41, "Si9 2p": 0.34, "O211 1s": 0.22, "Si116 2p": 0.16, "Si120 2p": 0.18, "Si168 2p": 0.04, "O179 1s": 0.23, "Si146 2p": 0.31, "O246 1s": 0.18, "O226 1s": 0.34, "Si117 2p": 0.24}}], "agreement_of_the_functionals_on_the_changes": {"margin": 0.1, "all methods": {"on_each_atom's_sign": {"agree": 2, "disagree": 0}, "on_each_pair's_order": {"agree": 1, "disagree": 0}}, "r²SCAN against HSE06": {"on_each_atom's_sign": {"agree": 2, "disagree": 0}, "on_each_pair's_order": {"agree": 1, "disagree": 0}, "mean_difference": -0.075, "mean_absolute_difference_as_percent_of_the_mean_size": 8.9, "mean_absolute_difference_in_changes_between_atoms_as_percent_of_their_mean_size": 7.9}, "PBEsol against HSE06": {"on_each_atom's_sign": {"agree": 2, "disagree": 0}, "on_each_pair's_order": {"agree": 1, "disagree": 0}, "mean_difference": -0.14, "mean_absolute_difference_as_percent_of_the_mean_size": 16.7, "mean_absolute_difference_in_changes_between_atoms_as_percent_of_their_mean_size": 0.0}}, "median minutes for one hole on 32 CPUs, with each functional starting from the last one's orbitals": {"PBEsol": 4.5, "r²SCAN": 5.7, "HSE06": 22.3}, "run_times": ["single points of the ground state in VASP, in PBEsol, then r²SCAN, then HSE06, 2 runs (256 to 257 atoms): 2,164 to 3,068 s each on 32 vCPUs (AMD EPYC, Intel Xeon).", "single points with a core hole in VASP, in PBEsol, then r²SCAN, then HSE06, 12 runs (256 to 257 atoms): 1,223 to 2,447 s each on 32 vCPUs (AMD EPYC, Intel Xeon).", "single points with a core hole in VASP, in PBEsol, then r²SCAN (256 atoms): 884 s on 32 vCPUs (Intel Xeon)."]}